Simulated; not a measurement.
{"material": "amorphous Si₅₀La₂₁B₁₉Ge₁₀ oxide", "nominal_atomic_percent": {"B": 6.79, "Ge": 3.57, "La": 7.5, "O": 64.29, "Si": 17.86}, "how_its_cells_were_made": "The learned potential PET-MAD-S 1.6 cooled 6 melts of about 98 atoms (starting temperature 4100 to 4500 K) at 110 to 120 K/ps, with its pressure corrected to DFT's, to 45% of their starting temperature, and then to 300 K in a few ps. VASP, in r²SCAN+rVV10 without spin, then relaxed each glass's atoms and volume at 0 K. Springs kept the hot anions from pairing. So fast a quench leaves more disorder than a real glass has, and the composition may really crystallise or unmix.", "caution": "Some of these results are doubtful; see the notes after them.", "cell": "Number 5 of 6. One cell's values scatter about the glass's.", "atoms_in_the_cell": {"B": 6, "Ge": 4, "La": 8, "O": 63, "Si": 17}, "structure": {"method": "A learned potential's quench, last relaxed in r²SCAN+rVV10 by our DFT code.", "cubic_cell_side_angstrom": 11.09, "positions_angstrom": {"B": [[2.1, 9.13, 3.11], [7.15, 1.63, 3.8], [1.58, 0.27, 4.35], [2.08, 8.63, 5.52], [3.57, 6.76, 11.0], [1.8, 4.74, 6.74]], "Ge": [[10.54, 10.29, 8.97], [4.35, 8.61, 1.32], [9.17, 2.54, 2.2], [7.84, 0.01, 1.41]], "La": [[9.55, 3.2, 8.9], [5.67, 2.32, 7.97], [7.52, 8.37, 8.3], [4.39, 0.65, 3.55], [10.93, 2.73, 5.12], [0.39, 0.11, 1.12], [5.14, 7.75, 4.7], [3.6, 9.2, 8.15]], "O": [[3.4, 5.77, 10.13], [9.33, 7.13, 10.04], [0.35, 6.76, 0.48], [9.4, 6.15, 4.82], [5.59, 9.76, 9.35], [0.12, 1.67, 9.91], [4.75, 1.0, 10.02], [4.83, 0.24, 6.91], [2.43, 0.41, 0.1], [7.82, 7.83, 3.64], [9.55, 4.19, 6.59], [10.13, 10.79, 3.15], [10.68, 6.46, 6.98], [2.24, 5.03, 7.9], [0.64, 10.83, 5.22], [3.88, 6.09, 3.92], [1.41, 8.34, 6.72], [7.9, 2.05, 7.2], [6.16, 1.8, 4.67], [9.79, 8.87, 5.02], [1.36, 8.71, 1.93], [1.57, 8.46, 4.28], [2.63, 1.72, 8.82], [8.03, 6.48, 7.07], [4.91, 10.23, 0.9], [4.0, 6.98, 7.85], [7.06, 0.16, 10.96], [1.51, 6.09, 2.67], [3.56, 8.91, 2.88], [3.34, 9.08, 5.71], [4.75, 4.37, 8.23], [3.67, 6.61, 1.31], [9.19, 1.09, 1.13], [1.43, 4.45, 5.59], [1.02, 10.84, 8.35], [7.14, 2.72, 9.85], [5.76, 10.08, 4.64], [10.77, 4.96, 9.67], [9.42, 0.43, 5.64], [6.76, 7.43, 10.19], [8.09, 9.38, 1.51], [0.35, 2.23, 7.39], [3.34, 2.99, 10.95], [6.96, 0.62, 2.79], [10.12, 8.93, 7.86], [9.27, 0.28, 8.39], [8.05, 3.49, 1.27], [8.34, 2.34, 3.76], [8.04, 6.74, 1.29], [10.45, 9.91, 10.61], [2.09, 1.49, 4.5], [0.73, 7.42, 9.1], [7.38, 10.55, 6.82], [7.85, 5.02, 10.37], [3.38, 4.2, 2.14], [1.99, 10.62, 3.23], [4.75, 1.98, 1.83], [10.3, 7.47, 2.77], [10.78, 2.81, 2.66], [5.82, 7.98, 2.12], [5.61, 4.15, 0.56], [3.74, 8.11, 10.76], [5.69, 8.78, 6.83]], "Si": [[9.4, 7.58, 4.09], [8.51, 0.6, 6.98], [0.6, 7.25, 1.98], [7.08, 3.75, 11.08], [10.87, 6.48, 10.09], [3.2, 1.51, 10.35], [5.57, 10.77, 10.58], [10.23, 10.42, 4.68], [5.86, 10.31, 6.23], [0.18, 7.78, 7.61], [3.09, 5.7, 2.61], [9.31, 5.77, 6.41], [3.74, 5.56, 8.52], [1.04, 1.42, 8.6], [4.3, 3.33, 1.13], [7.44, 8.02, 2.07], [7.97, 6.58, 10.76]]}}, "density": {"method": "The volume that VASP's r²SCAN+rVV10 gave after the learned potential's quench.", "known_error": "It was 4% from the measured density (root mean square) in 45 oxide glasses and dense films.", "g_per_cm3": 3.59}, "thermal_conductivity": {"method": "Calculated by the harmonic theory of Allen and Feldman, in r²SCAN+rVV10 without spin, by our plane-wave PAW DFT code. That relaxed the cell's atoms again at its volume, to 0.003 eV/Å, and found its force constants by perturbation theory, at 500 eV and Γ. They were interpolated to 4×4×4 wavevectors, with the long-ranged forces of the Born charges. A mode's diffusivity sums its couplings to the others by the heat flux, and we gave that sum's delta function a Gaussian's standard deviation of 1.4 meV, which is four spacings of the lower half of the modes. The modes have Bose–Einstein statistics, and the structure is frozen at every temperature. Anharmonicity, the long free paths of sound waves, any electrons' heat and a film's interfaces are left out.", "known_error": "It usually reads low, and it failed its check on films. For about 55 bulk oxide glasses at room temperature, it gave a median 0.8 of the measured value, and 0.65 to 1.1 for eight in ten. About a quarter of those were measured as diffusivities, which we multiplied by our own heat capacities. For 19 oxide and nitride films the median was 0.8 too, but that range was 0.5 to 1.6, and it predicted the changes between one laboratory's films no better than assuming none. In–Zn and In–Ga–Zn oxides read 0.45 to 0.75, and no oxide of Hf or Zr could be checked. Other temperatures are nearly unchecked, and the cold values can be much lower still, as Si₃N₄'s was at 100 K.", "at_300_k_w_per_m_k": 0.6, "along_x_y_and_z_at_300_k_w_per_m_k": [0.632, 0.535, 0.634], "by_temperature_w_per_m_k": {"100 K": 0.337, "150 K": 0.44, "200 K": 0.511, "250 K": 0.562, "300 K": 0.6, "400 K": 0.653, "500 K": 0.687, "600 K": 0.709}}, "dielectric_response": {"method": "Perturbation theory in r²SCAN+rVV10 by our DFT code, on a shifted 2×2×2 mesh, with the ions' part from the harmonic modes at Γ. One soft mode can dominate that part in a cell.", "known_error": "These weren't themselves checked against measurements. In 356 oxide cells both constants were a median 2% above those of a method in VASP, whose static constant erred by about 25% against measured oxides. That one was 1.6 to 1.8 times too high for five of nine films with much La or Zr, and only 0.4 to 0.6 of the four highest measured constants, those of Nb₂O₅, SrTa₂O₆, LaLuO₃ and a bismuth borate.", "electronic_dielectric_constant": 2.76, "static_dielectric_constant": 8.77, "mean_born_charges_e": {"B": 2.1, "Ge": 3.23, "La": 3.94, "O": -1.8, "Si": 3.3}}, "notes_on_the_results": {"caution": ["In this cell, as last relaxed in r²SCAN+rVV10 by our DFT code, boron has only two neighbours within 2 Å at 1 of 6 sites. The learned potential's fast quench often leaves such atoms, which a real glass needn't have. In r²SCAN+rVV10, cells with them typically have a harmonic mode at 1,800 to 2,100 cm⁻¹, which cells without them lack."]}, "run_times": ["r²SCAN+rVV10 relaxation, perturbation theory with a field and Allen–Feldman sums in our DFT code (98 atoms): 491 s on 16 vCPUs (AMD EPYC)."]}